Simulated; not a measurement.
{"material": "amorphous GeO₂", "defect": "Rh in place of Ge", "method": "These results are calculated by density functional theory, in the hybrid HSE06 unless a key names another functional. The film is modelled by 6 periodic cells, with no surface, which were chosen from 11 for a low energy and a wide gap. First the learned potential PET-MAD-S 1.6 quenched them from the melt at about 60 K/ps, with springs to keep hot anions from pairing. r²SCAN then aged each by keeping whichever of over 100 local disturbances lowered it, and r²SCAN+rVV10 relaxed it to zero stress. Plain r²SCAN then relaxed its atoms once more. Each site is a random Ge atom of a cell. The film only relaxes about the defect, and isn't melted or annealed with it, so an impurity that was there during growth may be bonded otherwise. Our plane-wave PAW DFT code relaxed each charge at fixed volume and spin, first in r²SCAN (500 eV) from distorted starts and from the neighbouring charges' structures, and then in HSE06 (450 eV) from the best of those, at the k-point (¼, ¼, ¼), with Γ too for the band edges. Spin–orbit coupling and zero-point motion are left out. Charged cells have Kumagai and Oba's correction, and vertical levels that of Gake et al., both in our own code, with the film's dielectric constants from perturbation theory in r²SCAN, at Γ in one to three of its cells.", "known_error": "In our tests, mostly on vacancies, H and main-group guests in oxides and nitrides, a site's thermodynamic level in HSE06 moved by 0.05 eV in VASP at the same structures (root mean square), by 0.2 in a cell four times as large, and by 0.2 with 60% more starts, which moved a mean of six sites by 0.1. Most hardly moved, and a few by 1 eV or more. Those starts moved HSE06's vertical levels by 0.4 eV, and formation energies in both HSE06 and r²SCAN by 0.2, apart from two sites in Si₃N₄. Where we compared them, HSE06's gaps of such cells lay from about 1.5 eV under measured ones (SiO₂ and AlN) to about 1 over (Nb₂O₅), so whether a level near an edge is in a real film's gap isn't settled.", "check_against_measurements": "In HSE06, eleven vertical levels in amorphous oxides were 0.9 eV from measured absorption, photoemission and detrapping energies (root mean square), which misses our bar of 0.6, though an absorption also has the attraction that these leave out. The error in a change was 1.2 eV, against 2.1 for predicting none. HSE06's thermodynamic levels in two silicate glasses failed against redox potentials in melts: under 80% of pairs were in order, and changes were worse than predicting none. A melt compensates each charge and these cells don't, and the errors follow the defect's charge, by about 1 eV for each unit.", "definitions": "A level is the Fermi level at which two relaxed charges are equal in energy, whatever barrier lies between them. A vertical level keeps the atoms of its first charge, and has no attraction between electron and hole. Each method's edges are its own highest filled and lowest empty levels of the same cell with nothing added. They can be tail states, and they and the film's own traps can lie on the miscoordinated atoms that a fast quench leaves. U is the level at which a charge gains an electron less that at which it loses one. It is given only at sites where every carrier is on or beside the defect, and the spin on the Rh changes in both steps with no bond between anions made or broken, so its mean needn't be the difference of the mean levels. A carrier counts as spread if under about half of it lies in a sphere of 15 atoms' volume. So small a cell can't hold a shallow, hydrogen-like state. A state with no unpaired electron is spin-restricted. Each method has its own state of each charge, which is the lowest that it found, except that one with a spread carrier has to be 0.7 eV lower to count, and one with a carrier trapped elsewhere 0.5 eV. Charges that weren't tried can be lower, as the film itself can trap further carriers. A bond is any contact within 0.45 Å of the covalent radii's sum that no third atom bridges at over 80°. Formation energies have the Fermi level at the method's own valence edge, and exchange atoms with fcc Rh and Ge. They leave out what the glass itself gained, where undoing the defect shows a gain. If the Rh held all the change, its formal valence would be the charge plus 4. An atom's spin or share is that in its Voronoi cell.", "charges_tried": ["+1", "0", "−1", "−2"], "charges_left_out_as_too_large_for_the_cell": ["−3"], "site": "6 of 6", "place_angstrom": [9.42, 6.96, 6.29], "bonds_of_the_Ge_that_was_there_in_r2scan": "O at 1.75, O at 1.75, O at 1.76, O at 1.76 Å", "the_host_cells_atoms_by_number_of_bonds_in_r2scan": {"Ge": {"4": 36}, "O": {"2": 72}}, "structure_before_relaxing_made_from_the_r2scan_host": {"lattice_angstrom": [[12.216, -0.336, -0.375], [-0.352, 12.298, 0.174], [-0.378, 0.186, 11.481]], "positions_angstrom": {"Ge1": [4.86, 0.44, 0.19], "Ge2": [6.83, 8.52, 10.1], "Ge3": [-0.54, 3.35, 10.43], "Ge4": [0.73, 9.36, 10.86], "Ge5": [4.32, 2.21, 8.97], "Ge6": [9.07, 8.0, 1.31], "Ge7": [1.39, 0.42, 5.83], "Ge8": [5.92, 10.61, 8.27], "Ge9": [1.84, 3.31, 5.37], "Ge10": [2.24, 6.26, 4.77], "Ge11": [1.4, 2.48, 8.1], "Ge12": [11.34, 9.26, 7.46], "Ge13": [0.03, 0.58, 3.05], "Ge14": [2.13, 7.08, 8.0], "Ge15": [7.05, 9.04, 5.98], "Ge16": [1.27, 8.75, 3.51], "Ge17": [6.58, 1.39, 7.22], "Ge18": [6.08, 2.75, 1.65], "Ge19": [10.29, 5.98, 3.48], "Ge20": [3.29, 4.46, 1.14], "Ge21": [4.14, 5.23, 9.86], "Ge22": [1.81, 9.72, 6.42], "Ge23": [4.03, 10.02, 10.54], "Ge24": [-0.35, 6.58, 10.3], "Ge25": [3.63, 7.49, 2.4], "Ge26": [1.88, 1.79, 1.03], "Ge27": [6.91, 4.95, 11.27], "Ge28": [7.38, 5.02, 2.96], "Ge29": [11.21, 3.07, 3.67], "Ge30": [9.01, 1.97, 5.55], "Ge31": [6.43, 7.96, 3.19], "Ge32": [11.46, 10.01, 1.29], "Ge33": [9.22, 1.82, 8.48], "Ge34": [9.28, 11.52, 6.87], "Ge35": [8.71, 6.24, 9.04], "O36": [11.63, 1.87, 2.5], "O37": [2.03, 3.4, 1.7], "O38": [2.29, 3.55, 7.04], "O39": [2.88, 4.55, 10.86], "O40": [0.54, 10.41, 0.48], "O41": [0.18, 3.42, 8.85], "O42": [-0.02, 9.72, 9.33], "O43": [9.75, 2.62, 7.01], "O44": [10.88, 11.55, 1.84], "O45": [1.59, 0.6, 2.27], "O46": [3.52, 6.52, 8.88], "O47": [2.37, 8.69, 2.14], "O48": [0.56, 1.89, -0.12], "O49": [5.15, 1.23, 10.16], "O50": [9.58, 0.33, 5.34], "O51": [1.99, 6.26, 6.47], "O52": [7.41, 7.42, 8.84], "O53": [8.11, 7.6, -0.08], "O54": [2.33, 1.67, 4.97], "O55": [-0.35, 4.98, 11.04], "O56": [7.47, 2.04, 8.59], "O57": [10.27, 6.95, 2.03], "O58": [6.99, 3.31, 3.04], "O59": [6.51, 3.29, 11.62], "O60": [4.78, 3.91, 1.82], "O61": [9.41, 0.08, 8.22], "O62": [2.63, 1.84, 9.15], "O63": [5.15, 8.23, 2.01], "O64": [6.4, 11.95, 7.29], "O65": [4.89, 1.72, 7.39], "O66": [8.73, 5.37, 3.98], "O67": [9.08, 5.65, 7.42], "O68": [2.01, 11.43, 6.69], "O69": [8.31, 10.18, 6.35], "O70": [6.22, 6.23, 3.46], "O71": [10.04, 9.28, 0.63], "O72": [10.02, 8.15, 7.45], "O73": [4.78, 3.89, 8.95], "O74": [5.81, 9.23, 7.19], "O75": [5.75, 1.04, 1.59], "O76": [2.24, 9.49, 4.76], "O77": [9.56, 2.81, 4.15], "O78": [-0.15, 12.2, 4.83], "O79": [3.34, 1.26, 0.28], "O80": [10.88, 10.87, 7.05], "O81": [10.2, 6.75, 9.81], "O82": [3.65, 7.04, 4.11], "O83": [11.3, 4.65, 2.97], "O84": [0.3, 7.75, 11.42], "O85": [0.6, 6.76, 8.8], "O86": [2.43, 4.57, 4.33], "O87": [7.99, 8.47, 2.6], "O88": [8.1, 4.91, 10.01], "O89": [4.17, 11.19, 11.86], "O90": [10.01, 2.49, 9.87], "O91": [5.13, 8.65, 10.6], "O92": [2.62, 8.74, 7.64], "O93": [0.89, 7.09, 3.99], "O94": [7.26, 2.0, 5.72], "O95": [0.08, 3.34, 5.4], "O96": [2.45, 9.33, 10.61], "O97": [4.36, 10.87, 9.03], "O98": [10.63, 6.73, 5.05], "O99": [-0.19, 9.58, 3.14], "O100": [7.88, 5.41, 1.32], "O101": [7.87, 7.52, 5.71], "O102": [6.14, 9.1, 4.48], "O103": [7.12, 10.16, 9.5], "O104": [0.17, 9.12, 6.52], "O105": [5.48, 5.87, 10.8], "O106": [0.64, 1.18, 7.22], "O107": [3.06, 6.14, 1.46], "Rh108": [9.42, 6.96, 6.29]}}, "gap_in_hse06_ev": 5.16, "gap_in_r2scan_ev": 3.88, "levels": [{"charges": "+1/0", "above_valence_edge_in_hse06_ev": 1.77, "below_conduction_edge_in_hse06_ev": 3.39, "above_valence_edge_in_r2scan_ev": 1.16}, {"charges": "0/−1", "above_valence_edge_in_hse06_ev": 3.55, "below_conduction_edge_in_hse06_ev": 1.61, "above_valence_edge_in_r2scan_ev": 2.87}, {"charges": "−1/−2", "above_valence_edge_in_hse06_ev": 5.17, "below_conduction_edge_in_hse06_ev": -0.01, "above_valence_edge_in_r2scan_ev": 4.42, "notes_on_hse06": ["Here it lies above the conduction edge, so charge −2 is at best metastable."]}], "vertical_levels": [{"from_charge": "+1", "to_charge": "0", "above_valence_edge_in_hse06_ev": 3.1, "below_conduction_edge_in_hse06_ev": 2.05}, {"from_charge": "0", "to_charge": "+1", "above_valence_edge_in_hse06_ev": 0.61, "below_conduction_edge_in_hse06_ev": 4.54}, {"from_charge": "0", "to_charge": "−1", "above_valence_edge_in_hse06_ev": 4.73, "below_conduction_edge_in_hse06_ev": 0.43}, {"from_charge": "−1", "to_charge": "0", "above_valence_edge_in_hse06_ev": 1.96, "below_conduction_edge_in_hse06_ev": 3.2}, {"from_charge": "−1", "to_charge": "−2", "above_valence_edge_in_hse06_ev": 6.18, "below_conduction_edge_in_hse06_ev": -1.02, "notes_on_hse06": ["Here it lies within the conduction band."]}, {"from_charge": "−2", "to_charge": "−1", "above_valence_edge_in_hse06_ev": 4.18, "below_conduction_edge_in_hse06_ev": 0.98}], "u_by_charge_in_hse06_ev": {"0": 1.78, "−1": 1.62}, "states_in_hse06": [{"charge": "+1", "unpaired_electrons": 0, "carriers": "on or beside the defect", "lowest_of_the_charges_tried_at_fermi_levels": "below 1.77 eV", "formation_energy_in_r2scan_ev": 3.41, "correction_included_in_hse06_ev": 0.37, "bonds_of_the_added_Rh": "O at 1.77, O at 1.80, O at 1.82, O at 1.94, O at 2.25 Å", "other_minima": [{"uncorrected_energy_over_this_in_hse06_ev": 0.53, "unpaired_electrons": 2}], "unpaired_electrons_tried_in_either_method": [0, 2, 4], "starts": {"HSE06": 6, "r²SCAN": 13}, "largest_force_ev_per_angstrom": 0.036, "relaxed_positions_of_atoms_that_moved_over_0.15_angstrom": {"Ge12": [11.17, 9.07, 7.42], "Ge15": [6.99, 9.27, 5.88], "Ge18": [6.23, 2.81, 1.64], "Ge19": [10.42, 6.02, 3.32], "Ge27": [7.06, 5.03, 11.27], "Ge35": [8.79, 6.38, 8.96], "O36": [11.45, 1.8, 2.56], "O37": [2.24, 3.32, 1.68], "O42": [-0.18, 9.45, 9.3], "O43": [9.72, 2.68, 7.15], "O50": [9.67, 0.44, 5.42], "O59": [6.76, 3.35, 11.67], "O60": [4.96, 4.01, 1.71], "O66": [8.82, 5.59, 4.05], "O67": [8.92, 5.62, 7.27], "O69": [8.32, 10.29, 6.17], "O72": [9.78, 7.97, 7.33], "O77": [9.57, 3.0, 4.33], "O79": [3.25, 0.92, 0.31], "O80": [10.79, 10.73, 7.13], "O81": [10.34, 6.76, 9.62], "O85": [0.72, 6.58, 8.83], "O88": [8.24, 5.06, 10.0], "O89": [4.35, 11.19, 11.84], "O96": [2.4, 9.48, 10.57], "O98": [10.72, 6.9, 4.89], "O101": [7.72, 7.63, 5.54], "O102": [6.12, 9.22, 4.37], "Rh108": [9.22, 6.77, 5.91]}}, {"charge": "0", "unpaired_electrons": 1, "carriers": "on or beside the defect", "lowest_of_the_charges_tried_at_fermi_levels": "above 1.77 eV and below 3.55 eV", "formation_energy_in_r2scan_ev": 4.56, "bonds_of_the_added_Rh": "O at 1.85, O at 1.89, O at 1.89, O at 1.95, O at 2.25 Å", "atoms_with_most_spin": [{"atom": "Rh108", "spin": 0.63}, {"atom": "O67", "spin": 0.14, "from_the_added_atom_angstrom": 1.9, "bonds": "Ge at 1.77, Rh at 1.89 Å"}, {"atom": "O101", "spin": 0.12, "from_the_added_atom_angstrom": 1.8, "bonds": "Ge at 1.76, Rh at 1.85 Å"}], "other_minima": [{"uncorrected_energy_over_this_in_hse06_ev": 0.94, "unpaired_electrons": 3}], "unpaired_electrons_tried_in_either_method": [1, 3, 5], "starts": {"HSE06": 3, "r²SCAN": 14}, "largest_force_ev_per_angstrom": 0.034, "relaxed_positions_of_atoms_that_moved_over_0.15_angstrom": {"Ge12": [11.15, 9.05, 7.37], "Ge19": [10.42, 6.03, 3.27], "Ge35": [8.69, 6.38, 8.92], "O40": [0.43, 10.39, 0.39], "O42": [-0.24, 9.52, 9.27], "O52": [7.38, 7.57, 8.85], "O53": [7.91, 7.72, -0.02], "O57": [10.25, 6.88, 1.77], "O66": [8.84, 5.5, 4.02], "O67": [8.77, 5.6, 7.33], "O72": [9.84, 7.9, 7.31], "O80": [10.79, 10.71, 7.01], "O83": [11.26, 4.59, 2.8], "O87": [8.08, 8.36, 2.72], "O88": [8.12, 5.11, 10.02], "O91": [5.0, 8.72, 10.53], "O93": [0.98, 7.01, 3.88], "O96": [2.32, 9.51, 10.5], "O98": [10.74, 6.97, 4.72], "O99": [-0.2, 9.46, 3.03], "O101": [7.58, 7.43, 5.75], "O103": [7.0, 10.26, 9.53], "Rh108": [9.27, 6.7, 5.88]}}, {"charge": "−1", "unpaired_electrons": 2, "carriers": "on or beside the defect", "lowest_of_the_charges_tried_at_fermi_levels": "above 3.55 eV", "formation_energy_in_r2scan_ev": 7.43, "correction_included_in_hse06_ev": 0.22, "bonds_of_the_added_Rh": "O at 1.92, O at 1.94, O at 2.00, O at 2.17, O at 2.27 Å", "atoms_with_most_spin": [{"atom": "Rh108", "spin": 1.47}, {"atom": "O67", "spin": 0.17, "from_the_added_atom_angstrom": 1.9, "bonds": "Ge at 1.75, Rh at 1.92 Å"}, {"atom": "O98", "spin": 0.16, "from_the_added_atom_angstrom": 1.9, "bonds": "Ge at 1.73, Rh at 1.94 Å"}, {"atom": "O101", "spin": 0.14, "from_the_added_atom_angstrom": 2.2, "bonds": "Ge at 1.76, Ge at 1.98, Rh at 2.17 Å"}], "other_minima": [{"uncorrected_energy_over_this_in_hse06_ev": 0.13, "unpaired_electrons": 0}, {"uncorrected_energy_over_this_in_hse06_ev": 0.97, "unpaired_electrons": 4}], "unpaired_electrons_tried_in_either_method": [0, 2, 4], "starts": {"HSE06": 3, "r²SCAN": 16}, "largest_force_ev_per_angstrom": 0.025, "relaxed_positions_of_atoms_that_moved_over_0.15_angstrom": {"Ge2": [6.7, 8.62, 10.11], "Ge4": [0.6, 9.35, 10.73], "Ge10": [2.4, 6.23, 4.8], "Ge12": [11.12, 9.0, 7.35], "Ge15": [6.9, 9.23, 5.93], "Ge16": [1.4, 8.67, 3.44], "Ge19": [10.43, 6.05, 3.17], "Ge20": [3.38, 4.48, 1.27], "Ge23": [3.91, 10.1, 10.47], "Ge25": [3.91, 7.51, 2.56], "Ge31": [6.68, 7.94, 3.56], "Ge35": [8.63, 6.39, 8.84], "O39": [2.87, 4.65, 11.01], "O42": [-0.28, 9.54, 9.26], "O47": [2.64, 8.7, 2.22], "O52": [7.34, 7.6, 8.84], "O53": [7.9, 7.75, -0.01], "O57": [10.26, 6.79, 1.61], "O58": [7.16, 3.29, 2.99], "O63": [5.46, 8.14, 2.22], "O65": [4.93, 1.87, 7.38], "O66": [8.91, 5.4, 3.95], "O67": [8.6, 5.61, 7.28], "O69": [8.17, 10.16, 6.65], "O70": [6.3, 6.14, 3.59], "O72": [9.85, 7.84, 7.3], "O74": [5.64, 9.36, 7.14], "O80": [10.79, 10.68, 6.96], "O82": [3.81, 7.11, 4.3], "O83": [11.33, 4.6, 2.78], "O86": [2.66, 4.53, 4.41], "O87": [8.23, 8.28, 2.77], "O88": [8.06, 5.12, 9.96], "O91": [4.98, 8.72, 10.54], "O93": [1.1, 6.99, 3.89], "O95": [0.18, 3.41, 5.29], "O96": [2.3, 9.48, 10.45], "O97": [4.25, 10.99, 9.0], "O98": [10.7, 7.09, 4.53], "O99": [-0.09, 9.39, 2.97], "O101": [7.49, 7.68, 5.35], "O102": [6.19, 9.5, 4.35], "O103": [6.94, 10.28, 9.54], "O104": [0.1, 8.97, 6.51], "O107": [3.25, 6.13, 1.73], "Rh108": [9.32, 6.62, 5.81]}}, {"charge": "−2", "unpaired_electrons": 1, "carriers": "on or beside the defect", "formation_energy_in_r2scan_ev": 11.85, "correction_included_in_hse06_ev": 1.03, "bonds_of_the_added_Rh": "O at 2.02, O at 2.03, O at 2.04, O at 2.27, O at 2.38 Å", "atoms_with_most_spin": [{"atom": "Rh108", "spin": 0.88}], "other_minima": [{"uncorrected_energy_over_this_in_hse06_ev": 0.2, "unpaired_electrons": 3}], "unpaired_electrons_tried_in_either_method": [1, 3], "starts": {"HSE06": 3, "r²SCAN": 13}, "largest_force_ev_per_angstrom": 0.02, "relaxed_positions_of_atoms_that_moved_over_0.15_angstrom": {"Ge2": [6.68, 8.64, 10.14], "Ge4": [0.58, 9.37, 10.7], "Ge8": [5.79, 10.71, 8.25], "Ge10": [2.45, 6.23, 4.83], "Ge12": [11.11, 8.97, 7.32], "Ge15": [6.89, 9.21, 5.97], "Ge16": [1.44, 8.66, 3.45], "Ge19": [10.47, 6.06, 3.13], "Ge20": [3.39, 4.48, 1.34], "Ge21": [4.06, 5.3, 9.99], "Ge23": [3.89, 10.12, 10.47], "Ge24": [-0.49, 6.6, 10.23], "Ge25": [3.98, 7.51, 2.62], "Ge28": [7.52, 5.01, 3.02], "Ge31": [6.75, 7.93, 3.65], "Ge35": [8.57, 6.35, 8.79], "O37": [2.07, 3.44, 1.84], "O39": [2.86, 4.63, 11.07], "O40": [0.42, 10.42, 0.34], "O42": [-0.26, 9.6, 9.22], "O43": [9.86, 2.52, 7.01], "O46": [3.39, 6.53, 8.99], "O47": [2.71, 8.69, 2.25], "O50": [9.45, 0.22, 5.4], "O52": [7.3, 7.61, 8.88], "O53": [7.83, 7.81, 0.05], "O57": [10.25, 6.73, 1.52], "O58": [7.19, 3.27, 2.99], "O60": [4.8, 3.73, 1.98], "O63": [5.52, 8.16, 2.3], "O64": [6.31, 12.07, 7.31], "O65": [4.94, 1.92, 7.38], "O66": [8.99, 5.32, 3.91], "O67": [8.52, 5.55, 7.3], "O69": [8.12, 10.14, 6.81], "O70": [6.34, 6.11, 3.59], "O72": [9.88, 7.81, 7.3], "O73": [4.63, 3.97, 9.05], "O74": [5.59, 9.39, 7.14], "O75": [5.89, 1.04, 1.52], "O77": [9.68, 2.7, 4.16], "O79": [3.41, 1.41, 0.33], "O80": [10.78, 10.65, 6.91], "O81": [10.08, 6.73, 9.7], "O82": [3.87, 7.11, 4.35], "O83": [11.35, 4.57, 2.72], "O86": [2.7, 4.53, 4.42], "O87": [8.29, 8.22, 2.81], "O88": [8.01, 5.12, 9.99], "O89": [4.04, 11.26, 11.82], "O91": [4.95, 8.73, 10.56], "O93": [1.17, 6.97, 3.88], "O95": [0.19, 3.4, 5.26], "O96": [2.28, 9.49, 10.46], "O97": [4.23, 11.01, 9.0], "O98": [10.8, 7.13, 4.39], "O99": [-0.03, 9.4, 2.94], "O101": [7.39, 7.63, 5.42], "O102": [6.32, 9.57, 4.36], "O103": [6.9, 10.3, 9.57], "O104": [0.12, 8.97, 6.49], "O107": [3.32, 6.13, 1.77], "Rh108": [9.45, 6.51, 5.79]}}]}